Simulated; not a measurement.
{"formula": "ScF3", "space_group": "R-3c", "property": "refractive index and optical absorption", "method": {"name": "r²SCAN by independent particles, moved to HSE06's gap, without excitons, local fields, phonons or spin–orbit coupling", "program": "dft", "known_error": "In our tests on 54 crystals with direct gaps over 1.2 eV, it missed the refractive index measured below the gap by 3% on average, while Abbe numbers were about a quarter too high, and absorption near the edge was often only half the measured."}, "notes": ["The onsets rest on HSE06's gap, which is too narrow in such halides, and leave out excitons, which lower a real edge and so take back part of that error. In our tests on five, that gap lay from 1.5 eV under the measured edge of absorption to 0.3 above it.", "The remaining notes are on the crystal's structure and ground state.", "The gap of a halide in r²SCAN is typically 25 to 35% too narrow, by our tests."], "caution": "The crystal's structure or ground state is in some doubt; see the notes after the results.", "values": {"refractive_index_at_long_wavelengths": 1.42, "electronic_permittivity": 2.03, "refractive_index_at_589_nm": 1.43, "birefringence_at_long_wavelengths": 0.0, "birefringence_at_589_nm": 0.0, "abbe_number": 76, "onset_of_direct_absorption_at_1_per_μm_eV": 9.31, "onset_above_band_gap_eV": 0.43, "onset_of_direct_absorption_at_10_per_μm_eV": 9.36, "direct_absorption_at_589_nm_per_μm": 0, "efficiency_of_an_ideal_solar_cell_0.5_μm_thick_by_direct_absorption_percent": 0.0}, "measured": ["The measured refractive index is 1.4, for light of 589 nm, by refractometry, on a single crystal, for the crystal whose published structure has space group Pm-3m (Karimov et al., Crystals, 2019).", "An index that is measured with visible or near-infrared light lies above its long-wavelength limit, and the more so the nearer the light is to the gap.", "Measured on ScF3 (Pm-3m): refractive index 1.401 (at 589 nm)."], "structure": {"cell": {"a": 5.639, "c": 13.953}, "sites": [["Sc", "6b", 0, 0, 0], ["F", "18e", 0.4562, 0, 0.25]], "relaxed_in": "r²SCAN", "starting_structure": "a calculated one from the Open Quantum Materials Database"}, "ground_state": {"method": "r²SCAN", "program": "dft", "energy_above_hull_meV_per_atom": 0, "magnetic_order": "none"}, "notes_on_the_results": {"notes": ["Every transition is moved up by 1.82 eV, which makes the least direct gap 8.88 eV, as in HSE06. That is also its band gap.", "The transition across r²SCAN's least direct gap, at Γ, is forbidden or nearly so: its Kane energy 2|p|²/m is under 0.01 eV. The first transition at that point whose mean Kane energy is 1 eV or more lies 0.49 eV higher.", "Direct absorption that is under 1 per μm, but can still matter in a thick piece, begins at the least direct gap of 8.88 eV.", "The polarisations' onsets lie close together: their spread, from where one reaches 1 per μm to where all do, is 0.05 eV.", "Up to 16 eV, the mean ε₂, smoothed by 0.1 eV, has peaks of 3.5 at 10.1 eV and 3.9 at 12.5 eV.", "The remaining notes are on the crystal's structure and ground state.", "The crystal's relaxation moved far from the starting structure."]}, "run_times": {"this_property": ["HSE06 single point with band energies (8 atoms, 50 k-points, bands at 2 k-points): 8 s on 16 vCPUs (AMD EPYC).", "r²SCAN single point with independent-particle optics (8 atoms, 5×5×5 k-mesh, 73 bands, k·p interpolation between the k-points): 17 s on 4 vCPUs (Intel Xeon).", "r²SCAN single point with independent-particle optics (8 atoms, 5×5×5 k-mesh, 1 k-point for the optics, 30 empty bands): 7 s on 4 vCPUs (AMD EPYC).", "Together these used 3.7 vCPU-minutes."]}}